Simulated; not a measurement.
{"formula": "Cu5ZnAl2", "space_group": "I4_1/amd", "property": "electric field gradients and quadrupole couplings", "method": {"name": "r²SCAN", "program": "dft", "known_error": "In our tests on 74 crystals, 83 quadrupole couplings of various elements lay typically 10% from the measured ones, and within 25% four times in five, though small ones can be far off."}, "notes": ["The gradients are for atoms at rest. Vzz is the tensor's principal value of largest size. A coupling is the size of eQVzz/h, for the isotope's tabulated quadrupole moment Q (Stone, IAEA, INDC(NDS)-0833, 2021). A site's number counts its element's sites in the structure's order."], "caution": "Some of these results are doubtful; see the notes after them.", "structure": {"origin_choice": 2, "cell": {"a": 5.791, "c": 11.788}, "sites": [["Cu", "4a", 0, 0.75, 0.125], ["Cu", "16f", 0.2489, 0, 0], ["Zn", "4b", 0, 0.25, 0.375], ["Al", "8e", 0, 0.25, 0.1238]], "relaxed_in": "r²SCAN", "starting_structure": "a calculated one from the Open Quantum Materials Database"}, "values": {"sites": {"Cu1": {"Vzz_1e21_V_per_m2": -0.03}, "Cu2": {"Vzz_1e21_V_per_m2": 1.17, "asymmetry": 0.84, "Vzz_axis": "at 35° to its shortest bond (to Al)", "isotope": "63Cu", "quadrupole_coupling_size_MHz": 6.22, "highest_NQR_line_MHz": 3.46}, "Zn": {"Vzz_1e21_V_per_m2": null}, "Al": {"Vzz_1e21_V_per_m2": -0.28, "asymmetry": 0.54, "isotope": "27Al", "quadrupole_coupling_size_MHz": 0.989, "highest_NQR_line_MHz": 0.282}}}, "ground_state": {"method": "r²SCAN", "program": "dft", "energy_above_hull_meV_per_atom": 23, "magnetic_order": "none"}, "notes_on_the_results": {"notes": ["In 10²¹ V/m², Vzz comes out as +0.15 (asymmetry 0.00) at Zn. That isn't given as a value, since it changes much with the k-points.", "At Cu1, a coarser mesh of k-points changes the gradient by 22%.", "By Löwdin's projections, Cu1's d orbitals hold 9.76 electrons, and dxy + dx²−y² − (dxz + dyz)/2 − dz² is 0.00, with z along the axis of Vzz; Cu2's d orbitals hold 9.76 electrons, and dxy + dx²−y² − (dxz + dyz)/2 − dz² is 0.00, with z along the axis of Vzz. These counts move charge from anions to cations, so they compare only between sites with like neighbours, and to about 0.03 electron. A positive imbalance makes Vzz more positive, but uneven p orbitals, which aren't counted, often outweigh it.", "At Al, a coarser mesh of k-points may change the gradient by up to a quarter, or by 0.04 × 10²¹ V/m² where it is small.", "At Cu1 the asymmetry comes out as 0.00, with Vzz along c, and 63Cu's coupling and highest NQR line as 0.142 and 0.071 MHz. Only Vzz is given as a value, and it shows only that the gradient is near zero, since in a metal so small a one may be mostly the k-mesh's noise.", "Where the asymmetry is near 1, Vzz's sign and axis say little."]}, "run_times": {"this_property": ["r²SCAN single point with electric field gradients (16 atoms, 972 k-points): 16 s on 16 vCPUs (Intel Xeon).", "r²SCAN single point with electric field gradients (16 atoms, 432 k-points): 33 s on 4 vCPUs (Intel Xeon).", "r²SCAN single point (16 atoms, 512 k-points): 70 s on 4 vCPUs (Intel Xeon).", "Together these used 11 vCPU-minutes."]}}